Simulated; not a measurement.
{"what": "The least recoil energy that knocks H off a surface, as in sputtering and in the ion step of plasma atomic layer etching", "surface": "Si(100)-(2×1), with one H on each dimer atom", "kick": "It's given to the H atom, 25° from the outward normal, towards one azimuth that was drawn at random from those with no atom straight ahead.", "series": "Other records change the material, its ending, the modifier, its coverage, the kicked atoms or the angle.", "method": "Born–Oppenheimer molecular dynamics in plane-wave PAW DFT, with r²SCAN in VASP, a cutoff of 400 eV and no dipole correction. It has a shifted 2×2 mesh, Gaussian smearing of 0.08 eV, whose free energy it follows, and the PAW files H and Si.", "search": "The kicked atoms are given one common velocity, and the rest start still, at 0 K. Velocity Verlet moves them on VASP's forces, with no thermostat and a time step that keeps each move under about 0.1 Å. As bonds stretch, the electrons are solved again from spin-polarised starts, and a lower state is taken. A trial near the threshold then goes back to about where that state became the lower. The energy that it still gains is added to the outward motion of the kicked atoms and their ligands. A trial ends once the leading atom has turned back, or has come clear, with whatever it carries, by 2.5 Å more than the covalent radii's sum and at least 4 Å, or by 0.8 Å less once it's over the whole slab and pulled by under 0.2 eV/Å. One that does neither in 1.6 ps or 700 steps, or that nears the slab's next image, counts as not leaving. One that is clear counts as leaving if it has energy to spare. That is its kinetic energy along the normal, less the binding that remains and the numerical drift of the total energy, of which a hot molecule, or one with atoms that weren't kicked, is charged only its rise's share. The binding comes from the slab and the fragment calculated apart, each neutral and as it stands. Kicks are tried until one that takes it off and one that doesn't lie within 6%. That assumes that a stronger kick never does less, which can fail where the atom runs into others or can take them with it. Where that seemed likely, a weaker kick was tried too.", "limits": "This is one site and one direction, and counts only the first flight. What leaves is taken to be neutral, and the electrons stay in their lowest state that was found. Their total spin is free to change, which a real flight may be too quick for, and would then cost more. There are no vibrations, which would spread the threshold, and no spin–orbit coupling, which would lower it for a heavy open-shell atom. It isn't the ion energy at which sputtering begins, since an ion passes on only part of its energy, and that has to be turned outwards.", "check_against_measurements": "Three thresholds in r²SCAN were checked against electron-beam damage. A threshold's largest part is the energy to free an atom, which was checked by 24 elements' cohesive energies, without zero-point or spin–orbit terms. In r²SCAN those are a mean of 0.36 eV (6%) off, and the differences between elements 0.51 eV (25%), of which 94% have the right sign. The three thresholds meet the marks that were set beforehand, but those differences miss theirs, of 20%, so a comparison between elemental solids is rough. Its bonds to other elements weren't checked.", "slab": "H₂₄Si₅₆, over 118 Å². The slab was cut from the bulk crystal, with 7 atomic layers and an H-capped back. The lowest 2 layers and their H are held. This is the flat monohydride, whereas a wafer that was last cleaned in HF is rougher and richer in H. Its lattice is r²SCAN+rVV10's, from our DFT code. Its free atoms were relaxed in r²SCAN in VASP, to a largest force of 0.03 eV/Å.", "threshold_in_r²SCAN": {"eV": 3.77, "between_eV": [3.664, 3.866], "found": "as the middle of those two kicks, to within 2.7%", "the_H_leaves_just_above_it_as": "H", "ratio_to_the_frozen_removal_energy": 1.07}, "the_kicked_atoms": {"about": "In r²SCAN, before the kick. Bonds are judged by distance, up to 1.25 times the covalent radii's sum, but none is counted between a compound's cations, and only one for an H on a non-metal. Bader's charges scatter by about 0.1 e between like atoms, and divide a bond between the host's own atoms unreliably.", "kicked_mass_Da": 1.0, "depth_of_the_H_under_the_highest_atom_Å": 0.0, "bonds_to_the_rest_Å": {"H–Si": [1.49]}, "Bader_charges_e": {"the_kicked_H": -0.61, "mean_of_the_atoms_that_hold_it": {"Si": 0.6}}, "the_slab's_gap_on_these_k_points_eV": 1.72}, "frozen_removal_energy": {"about": "The energy to take the kicked atoms far away with every atom frozen, theirs and the slab's, as single points on the r²SCAN structure. The slab and the free atoms are each neutral, and each the lowest that a few starting spins led to. The other methods start from r²SCAN's electronic states, and only rVV10 has long-range dispersion. Nothing relaxes, so it's more than a desorption energy.", "eV": {"r²SCAN": 3.51, "r²SCAN+rVV10": 3.52, "PBEsol": 3.51, "RPBE": 3.35, "HSE06": 3.49}, "the_methods": "agree that it costs energy", "spread_eV": 0.17, "spread_%_of_r²SCAN's": 4.7, "moments_in_r²SCAN_μB": {"free H": 1, "the slab that is left": 1.0}}, "trials_in_r²SCAN": [{"kick_eV": 3.664, "outcome": "the H turned back", "after_fs": 101, "steps_calculated": 69, "highest_rise_Å": 2.4, "gained_by_changes_of_spin_state_eV": 0.01, "drift_of_the_total_energy_%_of_the_kick": -0.3}, {"kick_eV": 3.866, "outcome": "H leaves", "after_fs": 34, "steps_calculated": 43, "highest_rise_Å": 2.86, "kinetic_energy_along_the_normal_eV": 0.12, "binding_that_remains_eV": 0.01, "spare_eV": 0.11, "gained_by_changes_of_spin_state_eV": 0.01, "drift_of_the_total_energy_%_of_the_kick": -0.2}, {"kick_eV": 4.145, "outcome": "H leaves", "after_fs": 14, "steps_calculated": 27, "highest_rise_Å": 2.0, "kinetic_energy_along_the_normal_eV": 0.4, "binding_that_remains_eV": 0.1, "spare_eV": 0.3, "gained_by_changes_of_spin_state_eV": 0.01, "drift_of_the_total_energy_%_of_the_kick": -0.1}, {"kick_eV": 5.748, "outcome": "H leaves", "after_fs": 10, "steps_calculated": 31, "highest_rise_Å": 2.11, "kinetic_energy_along_the_normal_eV": 1.68, "binding_that_remains_eV": 0.08, "spare_eV": 1.6, "gained_by_changes_of_spin_state_eV": 0.02, "drift_of_the_total_energy_%_of_the_kick": 0.0}], "the_slowest_flight_that_left": {"about": "In r²SCAN, after the kick of 3.866 eV. The rise, the kinetic energy and the pull are along the normal, for the centre of mass of the kicked atoms with any ligands that hung on them, less any that have broken away. Their moment is that within the PAW spheres, which hold only part of it.", "columns": ["fs", "rise_Å", "kinetic_energy_eV", "the_cell's_potential_energy_eV", "pull_back_eV_per_Å", "moment_μB"], "rows": [[2.46, 0.56, 2.01, 1.28, 2.8, 0.0], [5.25, 1.01, 0.88, 2.57, 2.17, 0.0], [10.78, 1.56, 0.33, 3.23, 0.53, 0.34], [18.32, 2.06, 0.17, 3.45, 0.16, 0.37], [27.14, 2.52, 0.13, 3.52, 0.05, 0.38]], "hardest_pull_eV_per_Å": 2.8, "at_a_rise_of_Å": 0.56, "as_H_comes_clear": {"angle_from_the_normal_deg": 52, "kinetic_energy_of_its_sideways_motion_eV": 0.19, "kinetic_energy_of_the_slab_eV": 0.02, "largest_move_of_an_atom_of_the_slab_Å": 0.1}}, "least_energy_of_a_particle_that_could_give_the_kick": {"about": "By the kinematics of one elastic head-on collision, from the r²SCAN threshold. They hold only for one direct hit from behind the atom, as by an electron that has crossed a thin foil, and aren't thresholds for a plasma's ions.", "an_ion_eV": {"He": 5.86, "Ne": 20.8, "Ar": 39.2, "Kr": 80.1, "Xe": 124.0}, "an_electron_keV": 1.73}, "tests_of_the_method": {"The frozen removal energy in r²SCAN on a Γ-centred 3×3 mesh": {"eV": 3.51, "difference_eV": 0.0, "difference_%": 0.0}}, "structure": {"about": "In Å, with atoms counted from 0.", "cell": [[10.872, 0.0, 0.0], [0.0, 10.872, 0.0], [0.0, 0.0, 24.3]], "symbols": ["Si", "Si", "Si", "Si", "Si", "Si", "Si", "Si", "Si", "Si", "Si", "Si", "Si", "Si", "Si", "Si", "Si", "Si", "Si", "Si", "Si", "Si", "Si", "Si", "Si", "Si", "Si", "Si", "Si", "Si", "Si", "Si", "Si", "Si", "Si", "Si", "Si", "Si", "Si", "Si", "Si", "Si", "Si", "Si", "Si", "Si", "Si", "Si", "Si", "Si", "Si", "Si", "Si", "Si", "Si", "Si", "H", "H", "H", "H", "H", "H", "H", "H", "H", "H", "H", "H", "H", "H", "H", "H", "H", "H", "H", "H", "H", "H", "H", "H"], "positions": [[5.436, 5.436, 2.928], [8.154, 8.154, 2.928], [5.436, 0.0, 2.928], [8.154, 2.718, 2.928], [0.0, 5.436, 2.928], [2.718, 8.154, 2.928], [0.0, 0.0, 2.928], [2.718, 2.718, 2.928], [9.513, 6.795, 4.287], [1.359, 9.513, 4.287], [9.513, 1.359, 4.287], [1.359, 4.077, 4.287], [4.077, 6.795, 4.287], [6.795, 9.513, 4.287], [4.077, 1.359, 4.287], [6.795, 4.077, 4.287], [8.177, 5.412, 5.644], [0.023, 8.13, 5.644], [8.13, 0.023, 5.644], [10.848, 2.741, 5.644], [2.695, 5.459, 5.644], [5.412, 8.177, 5.644], [2.741, 10.848, 5.644], [5.459, 2.695, 5.644], [1.359, 6.795, 7.085], [4.077, 9.512, 7.085], [1.359, 1.359, 6.918], [4.077, 4.077, 6.918], [6.794, 6.795, 6.917], [9.513, 9.513, 6.917], [6.795, 1.359, 7.085], [9.512, 4.077, 7.085], [0.0, 5.436, 8.486], [2.718, 8.153, 8.486], [0.0, 0.0, 8.233], [2.718, 2.718, 8.233], [5.436, 5.436, 8.233], [8.154, 8.153, 8.233], [5.436, 0.0, 8.486], [8.154, 2.718, 8.487], [4.154, 6.718, 9.726], [6.872, 9.435, 9.726], [4.0, 1.436, 9.726], [6.717, 4.154, 9.726], [9.436, 6.872, 9.726], [1.282, 9.59, 9.727], [9.59, 1.281, 9.726], [1.436, 4.0, 9.726], [3.226, 4.928, 10.945], [5.944, 7.646, 10.946], [2.21, 0.508, 10.945], [4.928, 3.225, 10.945], [7.647, 5.943, 10.945], [10.364, 8.661, 10.945], [8.661, 10.364, 10.945], [0.507, 2.21, 10.945], [4.63, 4.63, 2.006], [6.242, 6.242, 2.006], [7.348, 7.348, 2.006], [8.959, 8.959, 2.006], [4.632, 10.068, 2.0], [6.239, 0.804, 2.0], [7.35, 1.914, 2.0], [8.957, 3.522, 2.0], [0.804, 6.239, 2.0], [10.068, 4.632, 2.0], [3.522, 8.957, 2.0], [1.914, 7.35, 2.0], [0.806, 0.806, 2.006], [10.066, 10.066, 2.006], [1.912, 1.912, 2.006], [3.524, 3.524, 2.006], [2.847, 5.306, 12.339], [5.566, 8.025, 12.34], [2.589, 0.13, 12.339], [5.306, 2.847, 12.339], [8.025, 5.564, 12.339], [10.742, 8.283, 12.339], [8.282, 10.743, 12.339], [0.129, 2.588, 12.339]], "held_atoms": [0, 1, 2, 3, 4, 5, 6, 7, 8, 9, 10, 11, 12, 13, 14, 15, 56, 57, 58, 59, 60, 61, 62, 63, 64, 65, 66, 67, 68, 69, 70, 71], "kicked_atoms": [72], "direction_of_the_kick": [-0.366, -0.211, 0.906], "moves_of_over_0.2_Å_by_the_end_of_the_trial_at_3.866_eV": {"H 72": [-1.49, -1.9, 2.86]}}, "run_times": ["r²SCAN relaxation in VASP (80 atoms): 131 s on 32 vCPUs (Intel Xeon).", "single point in VASP (r²SCAN), 7 runs (79 to 80 atoms): 100 to 342 s each on 32 vCPUs (AMD EPYC).", "single points of a free atom or molecule in VASP, in several spin states (r²SCAN) (1 atoms): 19 s on 16 vCPUs (Intel Xeon).", "a leg of a r²SCAN trajectory in VASP, 4 runs (80 atoms): 1,206 to 4,129 s each on 32 vCPUs (AMD EPYC, Intel Xeon).", "single points in VASP (r²SCAN, r²SCAN+rVV10, PBEsol, RPBE), 2 runs (79 to 80 atoms): 152 to 236 s each on 32 vCPUs (AMD EPYC, Intel Xeon).", "single points of a free atom or molecule in VASP, in several spin states (r²SCAN, r²SCAN+rVV10, PBEsol, RPBE) (1 atoms): 44 s on 16 vCPUs (Intel Xeon).", "r²SCAN single point in VASP, with Bader's charges by critic2 (80 atoms): 73 s on 32 vCPUs (AMD EPYC).", "single points in VASP (r²SCAN, HSE06), 2 runs (79 to 80 atoms): 573 to 955 s each on 32 vCPUs (AMD EPYC).", "single points of a free atom or molecule in VASP, in several spin states (r²SCAN, HSE06) (1 atoms): 64 s on 16 vCPUs (AMD EPYC)."]}